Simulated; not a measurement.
{"formula": "BaFe2Ga9", "space_group": "P6/mmm", "property": "electric field gradients and quadrupole couplings", "method": {"name": "r²SCAN", "program": "dft", "known_error": "In our tests on 74 crystals, none a known magnet or with a U, 83 quadrupole couplings lay typically 10% from the measured ones, but small ones can be far off, and in four salts with nearly degenerate d orbitals Fe's Mössbauer splittings were mostly 1.6 to 3 times too large."}, "notes": ["The gradients are for atoms at rest. Vzz is the tensor's principal value of largest size. A coupling is the size of eQVzz/h, for the isotope's tabulated quadrupole moment Q (Stone, IAEA, INDC(NDS)-0833, 2021). A site's number counts its element's sites in the structure's order.", "The gradients are those of the magnetic state, whose order, uneven filling of the orbitals or slight distortion can give a site a gradient or an asymmetry that the structure's symmetry forbids. Where it makes a site's atoms differ, the largest is given. An NQR line leaves out the hyperfine field of that order, which would split it.", "The remaining notes are on the crystal's structure and ground state.", "r²SCAN puts the magnetic metals Cr, Fe and Co too low in energy beside many of their compounds, so one that has been made can seem unstable, most of all where that element is among its competing phases.", "r²SCAN can give a metal moments that are too large, or that the real one lacks, and can choose the wrong order."], "caution": "Some of these results are doubtful; see the notes after them.", "structure": {"cell": {"a": 8.011, "c": 3.833}, "sites": [["Ba", "1a", 0, 0, 0], ["Fe", "2c", "1/3", "2/3", 0], ["Ga", "3f", 0.5, 0, 0], ["Ga", "6m", 0.2089, 0.4178, 0.5]], "relaxed_in": "r²SCAN", "starting_structure": "a calculated one, made by putting other elements into a structure from the Materials Project or the Crystallography Open Database and relaxing it with the learned potential PET-OMat"}, "values": {"sites": {"Ba": {"Vzz_1e21_V_per_m2": 1.74, "asymmetry": 0.0, "isotope": "137Ba", "quadrupole_coupling_size_MHz": 9.93, "highest_NQR_line_MHz": 4.97}, "Fe": {"Vzz_1e21_V_per_m2": 6.37, "asymmetry": 0.0}, "Ga1": {"Vzz_1e21_V_per_m2": -17.6, "asymmetry": 0.17, "Vzz_axis": "at right angles to c (towards a neighbouring Fe)", "isotope": "69Ga", "quadrupole_coupling_size_MHz": 72.9, "highest_NQR_line_MHz": 36.6}, "Ga2": {"Vzz_1e21_V_per_m2": 3.83, "asymmetry": 0.15, "Vzz_axis": "at right angles to c", "isotope": "69Ga", "quadrupole_coupling_size_MHz": 15.8, "highest_NQR_line_MHz": 7.95}}}, "ground_state": {"method": "r²SCAN", "program": "dft", "energy_above_hull_meV_per_atom": 48, "magnetic_order": "antiferromagnetic"}, "notes_on_the_results": {"notes": ["By Löwdin's projections, Ga1's p orbital along the axis of Vzz holds 0.88 electrons, and the two across it 0.59 each on average; Ga2's p orbital along the axis of Vzz holds 0.64 electrons, and the two across it 0.72 each on average. These counts move charge from anions to cations, so they compare only between sites with like neighbours, and to about 0.03 electron. In our tests such counts followed large changes of a gradient, but not always those of about 10%.", "At Ba and Fe, a coarser mesh of k-points may change the gradient by up to a quarter, or by 0.04 × 10²¹ V/m² where it is small.", "The remaining notes are on the crystal's structure and ground state.", "Against the structure on which the magnetic orders were first compared, the lowest one's relaxation strains the crystal by up to 3.2% and shifts atoms by up to 0.05 Å."]}, "run_times": {"this_property": ["r²SCAN single point with electric field gradients, 2 runs (12 atoms, spin-polarised): 41 s (468 k-points) and 73 s (1,088 k-points) on 16 vCPUs (AMD EPYC).", "r²SCAN single point (12 atoms, 468 k-points, spin-polarised): 68 s on 16 vCPUs (AMD EPYC).", "Together these used 49 vCPU-minutes."]}}